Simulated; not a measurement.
{"layers_of": "NiCp", "formula": "NiC5H5", "series": "Only the coverage changes.", "abbreviations": {"Cp": "cyclopentadienyl, C5H5"}, "face": "NiSi(111)", "about": "Part of a network of reactions for the thermal atomic layer deposition of NiSi on itself. The slab was cut from the crystal at rev-vdW-DF2's lattice (a = 5.156, b = 3.364, c = 5.600 Å), and is 8.2 Å thick, with its lowest 57% of atoms held and Ni and Si outermost. In rev-vdW-DF2 it had the lowest surface energy, by only 1 to 3%, of 39 endings of 9 low-index faces that aren't polar, each in its smallest cell, at chemical potentials midway between those of the film's equilibria with its two neighbouring solids. In rev-vdW-DF2's tests of this slab with Cl, CO and an adatom, a finer k-mesh than the energies' moved an energy of adsorption by up to 0.01 eV (0.8%), a wider cell (where the site was the same) by 0.009 eV (0.7%), and more held layers by 0.03 eV (2.3%), where the percentages are of those energies' mean size.", "method": "Plane-wave PAW DFT in our DFT code. rev-vdW-DF2 made the structures and vibrations, from starts that learned potentials proposed, and r²SCAN+rVV10, optB88-vdW and RPBE are single points on those structures. optB88-vdW is close kin to rev-vdW-DF2, so their agreement shows little. RPBE has no dispersion, so it binds large fragments too weakly, to the slab and to each other. A star marks what is adsorbed. Energies are electronic, with no zero-point energy unless they say so. PET-MAD ran with D3 dispersion. The slab is Ni56Si64, with its lowest 68 atoms held, in a cell of 1.54 nm² by 27.5 Å, with a dipole correction. Its k-mesh is 2×2 shifted for structures and 3×3 shifted for energies, which are extrapolated from a Gaussian smearing of 0.2 eV. Each energy had a search for lower electronic states. rev-vdW-DF2's also tested for a magnet, and the other methods have spin only where it found one. Each layer is the lowest that was found with every copy whole and touching the slab, and with no atom of the slab over about 1.8 Å from its site. It has to repeat with the cell, so an order that doesn't fit is missed. Copies may not come within bonding distance, of about 1.25 single bonds, except by metal, Si or B atoms, or as bare P. Nothing here tests a layer against breaking up, or against a compound of the film. The cell holds only a few copies, and some counts can't pack evenly in it. So where the binding jumps, and by how much, depends on the cell as well as on the ligand. ", "known_errors": ["Against 9 binding energies of H, O and small molecules on Ru, Rh and Ir, derived from measurements, the mean absolute error was 0.33 eV (29% of the mean size) in rev-vdW-DF2, 0.49 (43%) in r²SCAN+rVV10, 0.33 (29%) in optB88-vdW and 0.29 (25%) in RPBE. In rev-vdW-DF2, all of them were too strong. RPBE's error is mostly that of NH₃ and two alkanes, which it binds too weakly or not at all. In rev-vdW-DF2, 7 differences between them of over 0.2 eV (0.61 on average) were 25% off, and 100% had the right sign. So rev-vdW-DF2 missed our pass mark (0.2 eV and 25%, with differences under 50% off and 85% right in sign). Trends between faces are barely tested. No measured case had a halogen, a precursor or a large ligand, or was on Mo or a compound.", "Against the 7 densest layers seen in vacuum on Ru and Rh, the mean absolute error was 0.10 of a layer (17% of the mean size) in rev-vdW-DF2, 0.14 (23%) in r²SCAN+rVV10, 0.10 (17%) in optB88-vdW and 0.08 (14%) in RPBE. Ours end where one more molecule binds by under 30 kT, partly at assumed temperatures, and Cl's and Br's were 56% and 31% too dense in rev-vdW-DF2, though slow sticking may limit the measured ones. Against 2 measured falls of binding with coverage on Ru, the mean absolute error was 0.18 eV (41% of the mean size) in rev-vdW-DF2, 0.15 (34%) in r²SCAN+rVV10, 0.18 (40%) in optB88-vdW and 0.07 (16%) in RPBE. So rev-vdW-DF2 met our pass mark (20% in the layers, and 0.2 eV and 50% in the falls). No measured case was of a large ligand, or on Mo or a compound.", "For 42 random fragments and faces, a search twice as long from another seed differed by 0.010 eV a copy on average over 216 counts (4% of their mean change with coverage), and 0.24 at worst, where no atom of the slab had moved by over 0.8 Å. Where one had, it was 0.037 eV a copy on average over 69 counts (11% of their mean change with coverage), and 0.23 at worst.", "In 54 random cases with no spin in the narrower cells, VASP's r²SCAN+rVV10 gave the changes in a copy's mean energy with coverage within 0.011 eV of this program's on average (2.4% of their mean size), and 0.05 eV at worst."], "search": "At each count the learned potential PET-MAD began 64 to 96 relaxations, of ordered and random arrangements and of changes to the lowest. Another learned potential also ranked the lowest, with short anneals. DFT relaxed up to 5 of each count, and a lower one may exist.", "reaction": "Ni(solid) + 5 CH4(g) → Ni(Cp)* + 7.5 H2(g)", "how_to_read": "A further copy's energy is the mean for those added since the row before. Structures have z from the clean slab's highest atom, and leave out H. Distances between copies leave out H.", "clean_face_in_rev-vdW-DF2": {"sides_Å": [[12.78, 0.0], [-2.39, 12.08]], "repeats_of_its_smallest_cell": 4, "work_function_eV": 4.92, "highest_atoms_Å": "Ni 0.69 3.91 -1.69; Ni 6.48 6.93 -1.69; Ni -0.51 9.95 -1.69; Ni 7.68 0.89 -1.69; Ni 2.95 5.35 -1.38; Ni 8.74 8.37 -1.38; Ni 1.75 11.39 -1.38; Ni 9.93 2.33 -1.38; Si 2.22 7.40 -0.60; Si 8.01 10.42 -0.60; Si 3.42 1.36 -0.60; Si 9.21 4.38 -0.60; Ni 4.51 3.48 -0.51; Ni 10.30 6.50 -0.51; Ni 3.31 9.52 -0.51; Ni 11.50 0.46 -0.51; Si -0.56 5.36 -0.29; Si 5.24 8.38 -0.29; Si -1.75 11.40 -0.29; Si 6.43 2.34 -0.29; Si 4.90 5.86 -0.21; Si 10.69 8.88 -0.21; Si 3.70 11.90 -0.21; Si 11.89 2.84 -0.21; Ni 1.05 1.61 -0.25; Ni 6.84 4.63 -0.25; Ni -0.15 7.65 -0.25; Ni 5.65 10.67 -0.25; Si 2.29 3.52 0.00; Si 8.08 6.54 0.00; Si 1.09 9.56 0.00; Si 9.28 0.50 0.00"}, "layers": [{"copies": 1, "per_nm²": 0.6, "each_further_copy_eV": {"rev-vdW-DF2": 4.04, "r²SCAN+rVV10": 4.59, "optB88-vdW": 4.04, "RPBE": 5.35, "range": "1.31 eV, 29% of their mean size (0.55 eV without RPBE)", "signs": "agree"}, "in_rev-vdW-DF2": {"copies_by_their_bonds": {"Ni to 1 Ni and 3 Si": 1}, "bonds_to_the_slab_Å": {"Ni–Ni": "2.63", "Ni–Si": "2.29 to 2.35"}, "mean_bader_charge_e": -0.24, "work_function_eV": 4.48, "largest_move_of_a_slab_atom_Å": 0.24, "structure_Å": "Ni 3.96 7.45 1.06; C 3.36 6.33 2.75; C 4.76 6.61 2.82; C 4.93 8.03 2.89; C 3.64 8.62 2.85; C 2.67 7.58 2.76"}}, {"copies": 2, "per_nm²": 1.3, "each_further_copy_eV": {"rev-vdW-DF2": 4.1, "r²SCAN+rVV10": 4.67, "optB88-vdW": 4.08, "RPBE": 5.46, "range": "1.38 eV, 30% of their mean size (0.59 eV without RPBE)", "signs": "agree"}, "mean_of_all_copies_eV": {"rev-vdW-DF2": 4.07, "r²SCAN+rVV10": 4.63, "optB88-vdW": 4.06, "RPBE": 5.4}, "in_rev-vdW-DF2": {"copies_by_their_bonds": {"Ni to 1 Ni and 3 Si": 2}, "bonds_to_the_slab_Å": {"Ni–Ni": "2.62 to 2.64", "Ni–Si": "2.29 to 2.36"}, "to_the_nearest_other_copy_Å": "4.43", "mean_bader_charge_e": -0.27, "work_function_eV": 4.22, "largest_move_of_a_slab_atom_Å": 0.25, "structure_Å": "Ni 5.15 1.41 1.06; C 6.03 2.12 2.91; C 4.68 2.57 2.83; C 3.83 1.42 2.73; C 4.65 0.26 2.75; C 6.02 0.69 2.84; Ni 9.75 10.48 1.06; C 9.57 9.20 2.72; C 10.75 10.01 2.88; C 10.33 11.37 2.96; C 8.92 11.41 2.83; C 8.44 10.06 2.70"}}, {"copies": 3, "per_nm²": 1.9, "each_further_copy_eV": {"rev-vdW-DF2": 4.14, "r²SCAN+rVV10": 4.73, "optB88-vdW": 4.09, "RPBE": 5.62, "range": "1.53 eV, 33% of their mean size (0.64 eV without RPBE)", "signs": "agree"}, "mean_of_all_copies_eV": {"rev-vdW-DF2": 4.09, "r²SCAN+rVV10": 4.66, "optB88-vdW": 4.07, "RPBE": 5.48}, "in_rev-vdW-DF2": {"copies_by_their_bonds": {"Ni to 1 Ni and 3 Si": 3}, "bonds_to_the_slab_Å": {"Ni–Ni": "2.63 to 2.65", "Ni–Si": "2.29 to 2.36"}, "to_the_nearest_other_copy_Å": "3.98 to 4.39", "mean_bader_charge_e": -0.3, "work_function_eV": 4.12, "largest_move_of_a_slab_atom_Å": 0.25, "structure_Å": "Ni 3.94 7.46 1.07; C 4.76 6.68 2.85; C 4.78 8.10 2.97; C 3.44 8.57 2.88; C 2.58 7.43 2.73; C 3.39 6.26 2.72; Ni 9.75 10.48 1.06; C 10.55 9.68 2.84; C 10.65 11.10 2.93; C 9.34 11.65 2.85; C 8.42 10.56 2.74; C 9.15 9.34 2.75; Ni 5.14 1.41 1.07; C 5.88 0.50 2.82; C 6.15 1.90 2.92; C 4.90 2.58 2.89; C 3.86 1.61 2.78; C 4.46 0.32 2.75"}}, {"copies": 4, "per_nm²": 2.6, "each_further_copy_eV": {"rev-vdW-DF2": 4.16, "r²SCAN+rVV10": 4.77, "optB88-vdW": 4.11, "RPBE": 5.71, "range": "1.60 eV, 34% of their mean size (0.66 eV without RPBE)", "signs": "agree"}, "mean_of_all_copies_eV": {"rev-vdW-DF2": 4.11, "r²SCAN+rVV10": 4.69, "optB88-vdW": 4.08, "RPBE": 5.53}, "in_rev-vdW-DF2": {"copies_by_their_bonds": {"Ni to 1 Ni and 3 Si": 4}, "bonds_to_the_slab_Å": {"Ni–Ni": "2.64", "Ni–Si": "2.29 to 2.36"}, "to_the_nearest_other_copy_Å": "3.99 to 4.01", "mean_bader_charge_e": -0.33, "work_function_eV": 4.06, "largest_move_of_a_slab_atom_Å": 0.26, "structure_Å": "Ni 5.14 1.42 1.07; C 4.50 0.27 2.74; C 5.91 0.56 2.84; C 6.06 1.98 2.96; C 4.77 2.57 2.90; C 3.81 1.52 2.75; Ni 9.74 10.48 1.07; C 10.72 10.97 2.94; C 9.47 11.64 2.91; C 8.44 10.65 2.77; C 9.05 9.37 2.74; C 10.47 9.56 2.82; Ni 3.94 7.47 1.07; C 4.71 6.61 2.84; C 4.87 8.03 2.95; C 3.58 8.62 2.89; C 2.62 7.57 2.75; C 3.31 6.33 2.74; Ni 10.93 4.44 1.07; C 11.73 3.65 2.86; C 11.79 5.07 2.97; C 10.46 5.57 2.88; C 9.57 4.46 2.73; C 10.35 3.27 2.73"}}, {"copies": 5, "per_nm²": 3.2, "each_further_copy_eV": {"rev-vdW-DF2": 5.66, "r²SCAN+rVV10": 6.18, "optB88-vdW": 5.64, "RPBE": 7.67, "range": "2.03 eV, 32% of their mean size (0.54 eV without RPBE)", "signs": "agree"}, "mean_of_all_copies_eV": {"rev-vdW-DF2": 4.42, "r²SCAN+rVV10": 4.99, "optB88-vdW": 4.39, "RPBE": 5.96}, "in_rev-vdW-DF2": {"copies_by_their_bonds": {"Ni to 1 Ni and 3 Si": 2, "Ni to 3 Si": 1, "C to 1 Si; Ni to 3 Si": 1, "Ni to 2 Ni and 3 Si": 1}, "bonds_to_the_slab_Å": {"C–Si": "1.98", "Ni–Ni": "2.64 to 2.72", "Ni–Si": "2.17 to 2.44"}, "to_the_nearest_other_copy_Å": "3.26 to 3.42", "mean_bader_charge_e": -0.42, "work_function_eV": 3.91, "largest_move_of_a_slab_atom_Å": 0.29, "structure_Å": "Ni 7.42 0.85 1.25; C 8.55 0.10 3.04; C 7.20 0.20 3.45; C 6.76 1.54 3.24; C 7.86 2.29 2.71; C 8.97 1.40 2.57; Ni 0.19 3.82 1.39; C 0.55 3.38 3.59; C 0.52 4.79 3.37; C -0.73 5.13 2.81; C -1.49 3.92 2.67; C -0.69 2.85 3.17; Ni 9.38 9.97 0.86; C 9.19 7.01 2.73; C 9.81 8.11 3.23; C 9.08 9.31 2.83; C 7.99 8.90 2.03; C 8.01 7.40 1.91; Ni 3.97 7.45 1.11; C 3.44 8.50 2.96; C 4.76 8.01 3.11; C 4.73 6.60 2.93; C 3.38 6.21 2.69; C 2.58 7.39 2.70; Ni 0.25 11.74 0.86; C -0.64 11.13 2.70; C 0.70 10.63 2.65; C 1.58 11.76 2.60; C 0.80 12.94 2.60; C -0.58 12.55 2.66"}}, {"copies": 6, "per_nm²": 3.9, "each_further_copy_eV": {"rev-vdW-DF2": 5.86, "r²SCAN+rVV10": 6.52, "optB88-vdW": 5.78, "RPBE": 8.03, "range": "2.25 eV, 34% of their mean size (0.74 eV without RPBE)", "signs": "agree"}, "mean_of_all_copies_eV": {"rev-vdW-DF2": 4.66, "r²SCAN+rVV10": 5.24, "optB88-vdW": 4.62, "RPBE": 6.3}, "in_rev-vdW-DF2": {"copies_by_their_bonds": {"Ni to 1 Ni and 3 Si": 4, "C to 1 Ni; C to 1 Si; Ni to 2 Ni and 3 Si": 1, "Ni to 2 Ni and 2 Si": 1}, "bonds_to_the_slab_Å": {"C–Ni": "2.24", "C–Si": "2.03", "Ni–Ni": "2.52 to 2.75", "Ni–Si": "2.19 to 2.40"}, "to_the_nearest_other_copy_Å": "2.93 to 3.23", "mean_bader_charge_e": -0.42, "work_function_eV": 3.85, "largest_move_of_a_slab_atom_Å": 0.47, "structure_Å": "Ni 6.14 6.73 1.31; C 6.24 7.58 3.36; C 4.96 7.56 2.76; C 4.58 6.19 2.55; C 5.66 5.37 3.00; C 6.68 6.23 3.49; Ni 2.63 0.06 0.75; C 1.48 1.60 1.89; C 2.37 0.91 2.77; C 3.18 1.90 3.44; C 2.88 3.15 2.98; C 1.85 3.08 1.93; Ni 7.28 0.68 1.29; C 7.86 0.42 3.46; C 7.26 1.69 3.20; C 5.97 1.45 2.66; C 5.76 0.03 2.60; C 6.94 -0.60 3.10; Ni 1.71 8.42 1.54; C 2.21 7.84 3.73; C 1.72 9.17 3.66; C 0.44 9.13 3.05; C 0.14 7.76 2.72; C 1.27 6.98 3.11; Ni 10.93 4.40 1.11; C 10.09 3.12 2.56; C 11.40 3.43 3.01; C 11.46 4.82 3.28; C 10.20 5.39 2.96; C 9.34 4.33 2.53; Ni 9.61 10.44 1.14; C 8.81 9.19 2.62; C 10.07 9.62 3.13; C 10.02 11.03 3.31; C 8.74 11.48 2.89; C 7.98 10.34 2.48"}}, {"copies": 7, "per_nm²": 4.5, "each_further_copy_eV": {"rev-vdW-DF2": 8.14, "r²SCAN+rVV10": 8.96, "optB88-vdW": 8.04, "RPBE": 9.72, "range": "1.68 eV, 19% of their mean size (0.92 eV without RPBE)", "signs": "agree"}, "mean_of_all_copies_eV": {"rev-vdW-DF2": 5.16, "r²SCAN+rVV10": 5.77, "optB88-vdW": 5.11, "RPBE": 6.79}, "in_rev-vdW-DF2": {"copies_by_their_bonds": {"Ni to 1 Ni and 3 Si": 4, "Ni to 3 Si": 1, "C to 1 Ni; C to 1 Si; Ni to 2 Ni and 3 Si": 1, "Ni to 1 Si": 1}, "bonds_to_the_slab_Å": {"C–Ni": "2.10", "C–Si": "1.98", "Ni–Ni": "2.55 to 2.78", "Ni–Si": "2.22 to 2.56"}, "to_the_nearest_other_copy_Å": "2.03 to 3.13", "contacts_of_bonding_length_between_copies": {"Ni–Ni": 3, "C–Ni": 2}, "mean_bader_charge_e": -0.36, "work_function_eV": 4.46, "largest_move_of_a_slab_atom_Å": 0.39, "structure_Å": "Ni -0.88 9.76 1.24; C 0.06 9.59 3.31; C -0.80 10.57 3.92; C -2.15 10.19 3.62; C -2.10 8.95 2.88; C -0.74 8.52 2.82; Ni 11.01 4.47 1.12; C 11.88 5.09 3.17; C 12.34 3.86 2.65; C 11.20 2.98 2.51; C 10.05 3.71 2.91; C 10.47 5.01 3.31; Ni 5.14 1.40 1.08; C 4.98 0.19 2.82; C 5.92 1.23 3.13; C 5.25 2.47 3.02; C 3.91 2.22 2.63; C 3.74 0.80 2.51; Ni 6.26 6.74 1.51; C 6.74 5.27 4.53; C 7.21 5.36 3.22; C 7.75 6.69 3.02; C 7.60 7.38 4.29; C 6.98 6.52 5.18; Ni 7.25 8.90 0.61; C 5.66 11.23 1.82; C 6.30 9.99 2.18; C 7.67 10.27 2.49; C 7.92 11.61 2.34; C 6.71 12.31 1.88; Ni 3.72 7.18 1.04; C 3.48 8.11 3.02; C 2.30 7.50 2.53; C 2.53 6.10 2.43; C 3.85 5.85 2.85; C 4.47 7.09 3.22; Ni -1.54 11.81 2.48; C -2.59 12.95 6.08; C -2.95 13.04 4.75; C -1.76 13.30 3.96; C -0.68 13.49 4.93; C -1.17 13.24 6.18"}}, {"copies": 8, "per_nm²": 5.2, "each_further_copy_eV": {"rev-vdW-DF2": 7.79, "r²SCAN+rVV10": 9.02, "optB88-vdW": 7.51, "RPBE": 9.32, "range": "1.81 eV, 22% of their mean size (1.51 eV without RPBE)", "signs": "agree"}, "mean_of_all_copies_eV": {"rev-vdW-DF2": 5.49, "r²SCAN+rVV10": 6.18, "optB88-vdW": 5.41, "RPBE": 7.11}, "in_rev-vdW-DF2": {"copies_by_their_bonds": {"Ni to 1 Ni and 2 Si": 4, "Ni to 2 Ni and 3 Si": 4}, "bonds_to_the_slab_Å": {"Ni–Ni": "2.50 to 2.78", "Ni–Si": "2.26 to 2.53"}, "to_the_nearest_other_copy_Å": "2.04 to 2.11", "contacts_of_bonding_length_between_copies": {"C–Ni": 8, "Ni–Ni": 4}, "mean_bader_charge_e": -0.19, "work_function_eV": 4.71, "largest_move_of_a_slab_atom_Å": 0.22, "structure_Å": "Ni -3.50 7.65 1.77; C -2.58 6.72 5.45; C -1.62 7.78 5.18; C -1.37 7.80 3.84; C -2.20 6.78 3.18; C -2.89 6.10 4.27; Ni -2.19 1.86 1.71; C -0.81 1.39 5.36; C 0.06 2.39 4.77; C 0.07 2.20 3.41; C -0.85 1.11 3.08; C -1.34 0.62 4.36; Ni 3.47 4.72 1.67; C 4.65 4.08 5.29; C 5.51 5.16 4.84; C 5.65 5.04 3.48; C 4.84 3.91 3.00; C 4.27 3.32 4.21; Ni 2.40 10.86 1.74; C 3.77 10.32 5.37; C 4.48 11.46 4.85; C 4.53 11.35 3.48; C 3.80 10.15 3.08; C 3.37 9.53 4.33; Ni 0.29 11.71 0.49; C -0.72 11.16 3.17; C 0.42 10.79 3.84; C 1.52 11.63 3.41; C 1.00 12.54 2.42; C -0.41 12.26 2.28; Ni 1.44 5.72 0.57; C 0.71 5.38 2.52; C 1.96 4.99 3.13; C 2.84 6.13 3.12; C 2.16 7.18 2.44; C 0.82 6.77 2.18; Ni 7.27 8.73 0.60; C 6.51 8.39 2.54; C 7.70 7.88 3.19; C 8.66 8.94 3.27; C 8.10 10.06 2.59; C 6.76 9.77 2.25; Ni 8.46 2.67 0.51; C 7.62 2.51 3.36; C 8.79 2.17 3.97; C 9.89 2.87 3.33; C 9.32 3.67 2.28; C 7.90 3.46 2.29"}}], "denser_layers": "With 9 copies PET-MAD's relaxations left no such layer: two copies came within bonding distance (15 starts); one of the slab's atoms left its site (9 starts); a copy rose out of contact with the slab (4 starts); a copy broke up (4 starts). DFT didn't try that count. Beyond 6 in the cell further copies bind over 3.5 eV more weakly than a lone one in rev-vdW-DF2, so those rows are forced packings. A real layer may saturate well before that.", "unevenness": "In rev-vdW-DF2 these counts lie above patches of a thinner and a denser layer: 7 (0.17 eV a cell). Either the copies gather into islands, or the cell or the search missed a lower arrangement.", "lower_structures": ["In rev-vdW-DF2, with 7 in the cell, a start in which a copy broke up ended 0.66 eV a cell lower, so that layer is at best metastable."], "whether_the_methods_agree_on_further_copies": {"margin_eV": 0.05, "on_each_member's_sign": {"agree": 8, "disagree": 0}, "on_each_pair's_order": {"agree": 23, "disagree": 1, "too_close_to_tell": 4}}, "run_times": ["a search for a fragment's layers with the learned potential PET-MAD (252 atoms): 6,157 s on 16 vCPUs (AMD EPYC).", "anneals by molecular dynamics, and relaxations with a learned potential, and not DFT, 8 runs (131 to 208 atoms): 113 to 232 s each on one shared H100.", "relaxations with a learned potential, and not DFT, 8 runs (131 to 208 atoms): 2 to 9 s each on one shared H100.", "rev-vdW-DF2 relaxation of a slab in our DFT code, 31 runs (120 to 208 atoms): 55 to 999 s each on 16 vCPUs (AMD EPYC).", "rev-vdW-DF2 single point on a slab in our DFT code, with a search for lower electronic states, 8 runs (120 to 186 atoms): 36 to 1,282 s each on 16 vCPUs (AMD EPYC).", "r²SCAN+rVV10 single point on a slab in our DFT code, with a search for lower electronic states, 8 runs (120 to 197 atoms): 214 to 611 s each on 16 vCPUs (AMD EPYC).", "optB88-vdW single point on a slab in our DFT code, with a search for lower electronic states, 8 runs (120 to 197 atoms): 69 to 187 s each on 16 vCPUs (AMD EPYC).", "RPBE single point on a slab in our DFT code, with a search for lower electronic states, 8 runs (120 to 197 atoms): 54 to 115 s each on 16 vCPUs (AMD EPYC).", "a run of our DFT code that needed more memory (197 atoms): 985 s on 16 vCPUs (AMD EPYC).", "rev-vdW-DF2 single point on a slab in our DFT code, with a search for lower electronic states, 2 runs (197 to 208 atoms): 477 to 495 s each on 32 vCPUs (AMD EPYC).", "r²SCAN+rVV10 single point on a slab in our DFT code, with a search for lower electronic states (208 atoms): 248 s on 32 vCPUs (AMD EPYC).", "optB88-vdW single point on a slab in our DFT code, with a search for lower electronic states (208 atoms): 88 s on 32 vCPUs (AMD EPYC).", "RPBE single point on a slab in our DFT code, with a search for lower electronic states (208 atoms): 58 s on 32 vCPUs (AMD EPYC)."]}